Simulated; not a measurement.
{"formula": "Ba3Sn2O7", "space_group": "I4/mmm", "property": "Bader charges", "method": {"name": "r²SCAN, with Bader's analysis of the density", "program": "our DFT code", "known_error": "In our tests on over 100 crystals, our DFT code's and VASP's mean charges of an element differed by 0.01 e in the median, and by about 0.3 e at most, in perchlorates, where our DFT code's match a calculation with all the electrons."}, "notes": ["A Bader charge is not an oxidation state: in a salt it's usually smaller, and in an alloy it also counts how the atoms share the space.", "Our own script averages the atoms' charges, and gives any maximum of the density on a bond between two like atoms of a non-metal or metalloid to those atoms.", "The values leave out spin–orbit coupling.", "The remaining notes are on the crystal's structure and ground state.", "The gap in r²SCAN is typically 20 to 30% too narrow, by our tests."], "values": {"mean_charges_e": {"Ba": 1.56, "Sn": 2.55, "O": -1.4}, "mean_basin_volumes_Å3": {"Ba": 23.0, "Sn": 9.6, "O": 13.9}}, "structure": {"cell": {"a": 4.148, "c": 21.563}, "sites": [["Ba", "2a", 0, 0, 0], ["Ba", "4e", 0, 0, 0.1853], ["Sn", "4e", 0, 0, 0.4038], ["O", "2b", 0, 0, 0.5], ["O", "4e", 0, 0, 0.3083], ["O", "8g", 0, 0.5, 0.0952]], "relaxed_in": "r²SCAN", "starting_structure": "a calculated one from the Open Quantum Materials Database"}, "ground_state": {"method": "r²SCAN", "program": "our DFT code", "energy_above_hull_meV_per_atom": 0, "magnetic_order": "none"}, "run_times": {"this_property": ["Our DFT code, r²SCAN single point with Bader charges (12 atoms, 243 k-points): 10 s on 4 vCPUs (AMD EPYC)."]}}